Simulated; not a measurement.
{"formula": "Nb4VMo5", "space_group": "P4/mmm", "property": "plasma frequency and Fermi velocity", "method": {"name": "r²SCAN", "program": "The DFT code and BoltzTraP2 26.3.1", "known_error": "In our tests on 28 metals, its plasma frequencies missed the measured ones by 13% in the median and were mostly too high, most of all in the magnets Fe and FeSn, at 1.7 and 2.6 times the measured."}, "notes": ["BoltzTraP2 interpolated the bands from 1995 irreducible k-points. The sums over the Fermi surface are at 300 K, without spin–orbit coupling. The plasma frequency is Drude's, unscreened. All electrons are taken to have one mean free path λ, which isn't calculated. Correlations that make electrons heavier are left out."], "values": {"plasma_frequency_eV": 7.64, "rms_fermi_velocity_1e5_m_per_s": 7.91, "resistivity_times_mean_free_path_1e-16_ohm_m2": 7.08, "lowest_plasma_frequency_eV": 7.01, "highest_plasma_frequency_eV": 7.94, "resistivity_times_mean_free_path_along_best_axis_1e-16_ohm_m2": 6.54, "resistivity_times_mean_free_path_along_worst_axis_1e-16_ohm_m2": 8.47}, "structure": {"cell": {"a": 3.189, "c": 15.926}, "sites": [["Nb", "2g", 0, 0, 0.1955], ["Nb", "2g", 0, 0, 0.3984], ["V", "1a", 0, 0, 0], ["Mo", "1d", 0.5, 0.5, 0.5], ["Mo", "2h", 0.5, 0.5, 0.0938], ["Mo", "2h", 0.5, 0.5, 0.2966]], "relaxed_in": "r²SCAN", "starting_structure": "a calculated one from the Alexandria database"}, "ground_state": {"method": "r²SCAN", "program": "dft", "energy_above_hull_meV_per_atom": 20, "magnetic_order": "none"}, "notes_on_the_results": {"notes": ["The plasma frequency is 7.94 eV in the ab plane and 7.01 along c, with a root mean square of 7.64. On their own k-mesh, these sums have 0.58 states per eV and atom at the Fermi level.", "The resistivity times λ is 6.54 × 10⁻¹⁶ Ω m² in the ab plane and 8.47 along c, with a harmonic mean of 7.08."]}, "run_times": {"this_property": ["r²SCAN single point with band energies (10 atoms, 288 k-points, bands at 57 k-points): 15 s on 4 vCPUs (AMD EPYC).", "r²SCAN single point with band energies, 9 runs (10 atoms, 288 k-points): from 10 s (bands at 144 k-points) to 44 s (bands at 320 k-points) on 16 vCPUs (AMD EPYC), summing to 3.1 min.", "BoltzTraP2, band interpolation and Boltzmann transport, 5 runs (10 atoms, 15 bands): from 10 s (57 irreducible k-points) to 40 s (1,995 irreducible k-points) on 4 vCPUs (AMD EPYC), summing to 92 s.", "Together these used 57 vCPU-minutes."]}}